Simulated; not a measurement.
{"formula": "BaAg3Sb2", "space_group": "C2/m", "property": "plasma frequency and Fermi velocity", "method": {"name": "r²SCAN+rVV10", "program": "The DFT code and BoltzTraP2 26.3.1", "known_error": "In our tests on 28 metals, its plasma frequencies missed the measured ones by 13% in the median and were mostly too high, most of all in the magnets Fe and FeSn, at 1.7 and 2.6 times the measured."}, "notes": ["BoltzTraP2 interpolated the bands from 516 irreducible k-points. The sums over the Fermi surface are at 300 K, without spin–orbit coupling. The plasma frequency is Drude's, unscreened. All electrons are taken to have one mean free path λ, which isn't calculated. Correlations that make electrons heavier are left out."], "structure": {"cell": {"a": 17.511, "b": 4.648, "c": 8.31, "beta": 114.95}, "sites": [["Ba", "4i", 0.1457, 0, 0.0712], ["Ag", "4i", 0.0411, 0, 0.3873], ["Ag", "4i", 0.3057, 0, 0.538], ["Ag", "4i", 0.4101, 0, 0.3499], ["Sb", "4i", 0.1935, 0, 0.698], ["Sb", "4i", 0.4768, 0, 0.808]], "relaxed_in": "r²SCAN+rVV10", "starting_structure": "a calculated one from the Alexandria database"}, "values": {"plasma_frequency_eV": 2.46, "rms_fermi_velocity_1e5_m_per_s": 5.16, "resistivity_times_mean_free_path_1e-16_ohm_m2": 46.6, "lowest_plasma_frequency_eV": 1.19, "highest_plasma_frequency_eV": 3.09, "resistivity_times_mean_free_path_along_best_axis_1e-16_ohm_m2": 30.0, "resistivity_times_mean_free_path_along_worst_axis_1e-16_ohm_m2": 140}, "ground_state": {"method": "r²SCAN+rVV10", "program": "dft", "energy_above_hull_meV_per_atom": 28, "magnetic_order": "none"}, "notes_on_the_results": {"notes": ["The plasma frequency is 3.09 eV along b, 2.67 at 2° from c and 1.19 at 2° from the normal to the bc plane, with a root mean square of 2.46. On their own k-mesh, these sums have 0.22 states per eV and atom at the Fermi level.", "The resistivity times λ is 30.0 × 10⁻¹⁶ Ω m² along b, 42.0 along c and 140 normal to the bc plane, with a harmonic mean of 46.6."]}, "run_times": {"this_property": ["r²SCAN+rVV10 single point with band energies, 5 runs (12 atoms, 160 k-points): from 15 s (bands at 72 k-points) to 47 s (bands at 320 k-points) on 16 vCPUs (AMD EPYC), summing to 2.9 min.", "BoltzTraP2, band interpolation and Boltzmann transport, 3 runs (12 atoms, 4 bands): from 3 s (72 irreducible k-points) to 3 s (516 irreducible k-points) on 4 vCPUs (Intel Xeon), summing to 9 s.", "Together these used 46 vCPU-minutes."]}}